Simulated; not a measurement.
{"formula": "K3SbS4", "space_group": "Cmc2_1", "property": "refractive index and optical absorption", "method": {"name": "r²SCAN+rVV10 by independent particles, moved to HSE06's gap, without excitons, local fields, phonons or spin–orbit coupling", "program": "dft", "known_error": "In our tests on 54 crystals with direct gaps over 1.2 eV, it missed the refractive index measured below the gap by 3% on average, while Abbe numbers were about a quarter too high, and absorption near the edge was often only half the measured."}, "notes": ["If p, d or f levels of Sb form a band edge, spin–orbit coupling mixes them, which can brighten a weak or forbidden transition, though not one that parity forbids, and can shrink the spread between polarisations.", "The onsets share the error of HSE06's gap. In our tests on 150 semiconductors to which it gave 1 to 4 eV, HSE06 missed the measured gap by 0.3 eV on average, and was up to about 1 eV too narrow in ionic ones.", "The remaining notes are on the crystal's structure and ground state.", "The gap in r²SCAN+rVV10 is typically 20 to 30% too narrow, by our tests."], "structure": {"cell": {"a": 10.585, "b": 11.229, "c": 7.64}, "sites": [["K", "4a", 0, 0.2026, 0], ["K", "8b", 0.2235, 0.4698, 0.0091], ["Sb", "4a", 0, 0.2552, 0.5009], ["S", "4a", 0, 0.07, 0.356], ["S", "4a", 0, 0.4106, 0.294], ["S", "8b", 0.1808, 0.2707, 0.6776]], "relaxed_in": "r²SCAN+rVV10", "starting_structure": "a measured one from the Crystallography Open Database"}, "values": {"refractive_index_at_long_wavelengths": 2.01, "electronic_permittivity": 4.04, "refractive_index_at_589_nm": 2.1, "refractive_index_at_589_nm_by_polarisation": {"along a": 2.1, "along b": 2.09, "along c": 2.1}, "birefringence_at_long_wavelengths": 0.003, "birefringence_at_589_nm": 0.005, "abbe_number": 15, "onset_of_direct_absorption_at_1_per_μm_eV": 3.63, "onset_above_band_gap_eV": 0.23, "onset_of_direct_absorption_at_10_per_μm_eV": 3.84, "direct_absorption_at_589_nm_per_μm": 0, "efficiency_of_an_ideal_solar_cell_0.5_μm_thick_by_direct_absorption_percent": 1.0}, "ground_state": {"method": "r²SCAN+rVV10", "program": "dft", "energy_above_hull_meV_per_atom": 0, "magnetic_order": "none"}, "notes_on_the_results": {"notes": ["Every transition is moved up by 0.73 eV, which makes the least direct gap 3.40 eV, as in HSE06. That is also its band gap.", "The transition across r²SCAN+rVV10's least direct gap, at Γ, is weak: its Kane energy 2|p|²/m is 0.11 eV, as a mean over polarisations (0.32 along a, 0.00 along b and 0.00 along c). Several states lie at each end, and the Kane energy is summed over those at one end. The first transition at that point whose mean Kane energy is 1 eV or more lies 0.33 eV higher.", "Some polarisation reaches 1 per μm at 3.54 eV, and at 3.70 eV all of them do, a spread of 0.17 eV. By axis, it is first reached at 3.59 eV along a, 3.70 eV along b and 3.54 eV along c.", "Up to 10 eV, the mean ε₂, smoothed, has peaks of 4.3 at 4.0 eV, 10 at 6.5 eV and 6.2 at 8.5 eV."]}, "run_times": {"this_property": ["HSE06 single point with band energies (16 atoms, 3×3×3 k-mesh, bands at 5 k-points): 36 s on 16 vCPUs (AMD EPYC).", "r²SCAN+rVV10 single point with independent-particle optics, 2 runs (16 atoms, 36 k-points): 65 s (1 k-point for the optics, 35 empty bands) and 14 min (81 empty bands) on 4 vCPUs (AMD EPYC).", "Together these used 70 vCPU-minutes."]}}